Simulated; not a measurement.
{"formula": "InF", "space_group": "Aem2", "property": "Bader charges", "method": {"name": "r²SCAN+rVV10, with Bader's analysis of the density", "program": "our DFT code", "known_error": "In our tests on over 100 crystals, our DFT code's and VASP's mean charges of an element differed by 0.01 e in the median, and by about 0.3 e at most, in perchlorates, where our DFT code's match a calculation with all the electrons."}, "notes": ["A Bader charge is not an oxidation state: in a salt it's usually smaller, and in an alloy it also counts how the atoms share the space.", "Our own script averages the atoms' charges, and gives any maximum of the density on a bond between two like atoms of a non-metal or metalloid to those atoms.", "The remaining notes are on the crystal's structure and ground state.", "The gap of a halide in r²SCAN+rVV10 is typically 25 to 35% too narrow, by our tests."], "caution": "The crystal's structure or ground state is in some doubt; see the notes after the results.", "structure": {"cell": {"a": 6.069, "b": 4.918, "c": 5.102}, "sites": [["In", "4c", 0.2359, 0.25, 0], ["F", "4c", 0.3924, 0.25, 0.4241]], "relaxed_in": "r²SCAN+rVV10", "starting_structure": "a calculated one from the Alexandria database"}, "values": {"mean_charges_e": {"In": 0.83, "F": -0.83}, "mean_basin_volumes_Å3": {"In": 24.8, "F": 13.3}}, "ground_state": {"method": "r²SCAN+rVV10", "program": "our DFT code", "energy_above_hull_meV_per_atom": 73, "magnetic_order": "none"}, "notes_on_the_results": {"notes": ["The remaining notes are on the crystal's structure and ground state.", "Another structure of this formula, one built by analogy with a form of TlF, in space group Pbcm, lies 37 meV per atom below the crystal."]}, "run_times": {"this_property": ["Our DFT code, r²SCAN+rVV10 single point with Bader charges (4 atoms, 480 k-points): 6 s on 4 vCPUs (AMD EPYC)."]}}